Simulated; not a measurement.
{"formula": "Y2Ni2Pt5Zn", "space_group": "P4/mbm", "property": "magnetic ground state among collinear orders", "method": {"name": "r²SCAN", "program": "dft", "known_error": "On metals of V to Ni other than oxides and halides in our tests, it told rightly whether a magnet has a net moment or is an antiferromagnet in 82 of 96, made strong magnets' net moments 14% too large on average, and gave moments to 13 of 22 that have no magnetic order. Its competing phases and elements may have used any of our builds. Put on one zero, their energies agreed within 0.13 meV per atom in nine of ten, but about one magnetic run in fifty ended in another state."}, "notes": ["The moments are spins alone, and a site's is that within a sphere whose radius is about 0.4 of its atom's shortest bond.", "A label such as Pt1 counts that element's sites, in the structure's order.", "The values with spin–orbit coupling rest on a further run, with no atom moved and the spins started along c. All the others leave it out.", "Moments that are too large can reverse the polarisation's sign, as they do in iron.", "In our tests r²SCAN made most magnetic metals' net moments too large, a few by over half. A weak moment can be several times too large, and even a large one may not be real."], "caution": "Some of these results are doubtful; see the notes after them.", "structure": {"cell": {"a": 9.136, "c": 3.901}, "sites": [["Y", "4g", 0.1751, 0.6751, 0], ["Ni", "4g", 0.3767, 0.8767, 0], ["Pt", "2c", 0, 0.5, 0.5], ["Pt", "8j", 0.0679, 0.2047, 0.5], ["Zn", "2a", 0, 0, 0]], "relaxed_in": "r²SCAN", "starting_structure": "a calculated one from the Alexandria database"}, "values": {"magnetic_order": "ferromagnetic", "kind_of_order_is_decided_in_this_method": true, "net_moment_μB_per_formula_unit": 0.65, "magnetisation_T": 0.047, "site_moments_μB": {"Ni": 0.28, "Pt1": 0.08, "Pt2": 0.05}, "spin_polarisation_at_fermi_level_percent": -32, "with_spin_orbit": {"sizes_of_spin_moments_μB": {"Ni": 0.29}, "net_spin_moment_μB_per_formula_unit": 0.72}, "without_it_on_the_same_k_points": {"sizes_of_spin_moments_μB": {"Ni": 0.3}, "net_spin_moment_μB_per_formula_unit": 0.75}, "list_of_orders": [{"order": "parallel spins", "energy_meV_per_magnetic_atom": 0}, {"order": "no moments", "energy_meV_per_magnetic_atom": 5.2}]}, "ground_state": {"method": "r²SCAN", "program": "dft", "energy_above_hull_meV_per_atom": 37}, "notes_on_the_results": {"notes": ["By their coarse meshes of k-points, the list's energies can be several meV off.", "The polarisation is averaged over about 0.1 eV, and is negative since it favours the minority spin.", "DFT often gives a metal weak moments that the real one lacks, so this one's may not be real.", "This is the lowest state found from seven collinear starts. The list's distances and energies, per Ni, are from rougher runs with fewer k-points, on the structure relaxed from parallel spins. With the two compared states relaxed and with the full k-points, the best other state lies 4.8 meV per Ni higher."]}}